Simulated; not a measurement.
{"formula": "La5Al2Sn", "space_group": "I4/mcm", "property": "Bader charges", "method": {"name": "r²SCAN, with Bader's analysis of the density", "program": "our DFT code", "known_error": "In our tests on over 100 crystals, our DFT code's and VASP's mean charges of an element differed by 0.01 e in the median, and by about 0.3 e at most, in perchlorates, where our DFT code's match a calculation with all the electrons."}, "notes": ["Sites are numbered by element in the order of the structure's list, and are given only where an element's atoms differ by 0.05 e or more.", "A Bader charge is not an oxidation state: in a salt it's usually smaller, and in an alloy it also counts how the atoms share the space.", "Our own script averages the atoms' charges, and gives any maximum of the density on a bond between two like atoms of a non-metal or metalloid to those atoms.", "The values leave out spin–orbit coupling.", "The remaining notes are on the crystal's structure and ground state.", "r²SCAN can give a metal moments that are too large, or that the real one lacks, and can choose the wrong order."], "caution": "Some of these results are doubtful; see the notes after them.", "values": {"mean_charges_e": null}, "structure": {"cell": {"a": 8.549, "c": 13.993}, "sites": [["La", "4c", 0, 0, 0], ["La", "16l", 0.1729, 0.6729, 0.1487], ["Al", "8h", 0.3842, 0.8842, 0], ["Sn", "4a", 0, 0, 0.25]], "relaxed_in": "r²SCAN", "starting_structure": "a calculated one from the Alexandria database"}, "ground_state": {"method": "r²SCAN", "program": "our DFT code", "energy_above_hull_meV_per_atom": 5, "magnetic_order": "ferromagnetic"}, "notes_on_the_results": {"notes": ["A run for this analysis departs from the ground state's: a moment differs by 0.22 μB. So one of the two isn't converged, or they are in different states. For that reason its figures, which follow, don't count as the crystal's values.", "Bader charges, in e, as each element's mean: La +1.01, Al −1.53 and Sn −1.97.", "Where an element's atoms differ, their charges by site are: La1 +1.14 and La2 +0.97.", "The atoms' regions have mean volumes, in Å³, of: La 28.9, Al 34.1 and Sn 42.9."]}, "run_times": {"this_property": ["Our DFT code, r²SCAN single point with Bader charges, 2 runs (16 atoms, 200 k-points, spin-polarised): 86 to 95 s each on 16 vCPUs (AMD EPYC)."]}}